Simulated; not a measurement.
{"formula": "AgCl", "space_group": "Fm-3m", "property": "spin–orbit splittings at the band edges", "method": {"name": "r²SCAN with spin–orbit coupling", "program": "our DFT code", "known_error": "In our tests on 11 semiconductors with no atom heavier than tellurium, r²SCAN's split-off energies were typically 5% under the measured ones (in Carrier and Wei, arXiv:cond-mat/0403409), while its gaps are usually too narrow, and its spin splittings have had only one test against measurement (Sakano et al., arXiv:1205.3005)."}, "notes": ["The bands, and so the gap, were made self-consistent with spin–orbit coupling, with no atom moved.", "The crystal has an inversion, which with time reversal keeps every level twofold, so no band's spins are split.", "The remaining notes are on the crystal's structure and ground state.", "r²SCAN puts Cu's and Ag's filled d levels too high, so such a compound's gap is typically 1 to 2 eV too narrow, and can close."], "caution": "The crystal's structure or ground state is in some doubt; see the notes after the results.", "structure": {"cell": {"a": 5.545}, "sites": [["Ag", "4a", 0, 0, 0], ["Cl", "4b", 0.5, 0.5, 0.5]], "relaxed_in": "r²SCAN", "starting_structure": "a calculated one from the Materials Project"}, "values": {"r²SCAN_gap_without_the_coupling_eV": 1.48, "r²SCAN_gap_with_the_coupling_eV": 1.43, "valence_top_at": "L", "conduction_bottom_at": "Γ", "valence_spin_splitting_meV": 0, "valence_spin_splitting_coefficient_α_eV_Å": 0, "conduction_spin_splitting_meV": 0, "conduction_spin_splitting_coefficient_α_eV_Å": 0}, "measured": ["The measured band gap is 3.25 eV, an indirect gap, at 4.2 K, by optical absorption, on a pure crystal, taken here to be of the form with space group Fm-3m (Joesten, thesis, 1966).", "A measured gap includes the effects of vibrations and of spin–orbit coupling, which usually narrow it, and an optical one is lower again by the exciton's binding. Where the gap is indirect, a value that isn't said to be direct or indirect may be the lowest direct gap.", "Measured: band gap 3.0 eV.", "Measured: band gap 3.2 eV (indirect)."], "ground_state": {"method": "r²SCAN", "program": "our DFT code", "energy_above_hull_meV_per_atom": 0, "magnetic_order": "none"}, "notes_on_the_results": {"notes": ["Without the coupling, neither edge is a threefold level that lies clear of the other bands, so no split-off energy is given.", "The remaining notes are on the crystal's structure and ground state.", "The crystal's relaxation began in space group P2_1/m with 4 atoms in the primitive cell, and ended within 0.03 Å of the higher symmetry of space group Fm-3m.", "Only estimates put some other structures of this formula higher, so one may still be lower. They rest partly on a stored DFT result in VASP's r²SCAN+rVV10, shifted by a fit to the scale of our DFT code's r²SCAN, and partly on structures that a learned potential relaxed, and DFT didn't."]}, "run_times": {"this_property": ["Our DFT code, r²SCAN+SOC single point with band energies (2 atoms, 6×6×6 k-mesh, with a search for the band edges over many further k-points): 4 s on 4 vCPUs (AMD EPYC)."]}}